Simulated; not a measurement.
{"material": "amorphous Sn₇₆Zn₁₃Ge₁₁ oxide", "nominal_atomic_percent": {"Ge": 3.83, "O": 65.16, "Sn": 26.48, "Zn": 4.53}, "how_its_cells_were_made": "The learned potential PET-MAD-S 1.6 cooled 6 melts of about 100 atoms (starting temperature 3300 to 3900 K) at 73 to 85 K/ps, with its pressure corrected to DFT's, to 45% of their starting temperature, and then to 300 K in a few ps. VASP, in r²SCAN+rVV10 without spin, then relaxed each glass's atoms and volume at 0 K. Springs kept the hot anions from pairing. So fast a quench leaves more disorder than a real glass has, and the composition may really crystallise or unmix.", "cell": "Number 2 of 6. One cell's values scatter about the glass's.", "atoms_in_the_cell": {"Ge": 4, "O": 65, "Sn": 26, "Zn": 5}, "structure": {"method": "A learned potential's quench, last relaxed in r²SCAN+rVV10 by our DFT code.", "cubic_cell_side_angstrom": 10.922, "positions_angstrom": {"Ge": [[10.89, 3.25, 6.6], [1.48, 10.14, 1.29], [3.88, 8.81, 10.64], [0.78, 6.07, 5.71]], "O": [[8.62, 1.49, 6.5], [3.65, 7.9, 4.13], [2.74, 2.74, 4.4], [4.26, 5.7, 7.45], [1.9, 9.01, 2.58], [6.65, 2.6, 7.72], [5.62, 2.41, 5.02], [2.83, 0.18, 4.66], [9.45, 6.55, 9.87], [4.72, 9.91, 0.87], [0.11, 2.66, 2.83], [2.32, 6.12, 2.36], [4.05, 7.22, 0.48], [4.59, 4.88, 2.35], [3.1, 7.97, 9.11], [7.75, 6.52, 0.93], [10.87, 3.8, 10.86], [5.83, 0.91, 2.1], [8.58, 3.76, 1.75], [3.54, 4.76, 10.03], [0.22, 1.67, 5.67], [0.83, 7.51, 0.57], [5.53, 10.28, 4.48], [2.97, 10.56, 8.36], [9.1, 0.93, 9.27], [8.49, 9.0, 10.32], [5.87, 7.8, 2.72], [3.6, 5.3, 5.03], [9.64, 3.86, 5.39], [9.77, 8.18, 2.74], [7.16, 4.82, 6.5], [6.04, 2.94, 0.6], [7.83, 7.39, 7.66], [2.39, 9.8, 10.79], [0.88, 7.54, 4.47], [3.69, 1.98, 10.41], [7.66, 9.35, 2.09], [8.38, 5.7, 3.95], [6.53, 0.2, 9.78], [10.2, 6.51, 6.41], [1.92, 6.98, 6.78], [5.51, 8.15, 6.63], [0.89, 1.35, 10.33], [6.33, 5.75, 9.56], [8.69, 0.88, 1.53], [1.29, 4.45, 6.52], [1.82, 0.82, 1.99], [0.61, 9.79, 6.23], [8.49, 10.44, 4.49], [0.82, 2.34, 8.07], [5.72, 0.0, 6.96], [8.28, 10.02, 7.12], [8.03, 2.68, 3.87], [9.7, 3.72, 7.8], [3.5, 2.17, 7.15], [0.12, 9.13, 8.82], [3.15, 9.06, 6.34], [8.4, 3.74, 9.99], [0.73, 5.07, 4.13], [10.66, 10.04, 0.95], [7.65, 7.87, 4.82], [2.57, 3.45, 1.65], [5.46, 8.37, 9.53], [0.1, 10.69, 3.87], [10.33, 5.53, 1.98]], "Sn": [[4.42, 6.35, 9.3], [1.32, 1.42, 3.99], [4.26, 3.75, 0.59], [9.68, 4.17, 3.43], [6.87, 9.42, 5.78], [7.5, 7.41, 9.59], [10.37, 8.32, 10.42], [7.43, 0.8, 8.09], [2.66, 4.47, 3.47], [2.47, 1.49, 8.86], [7.9, 7.31, 2.77], [9.85, 10.9, 5.89], [4.43, 1.04, 5.67], [5.81, 9.9, 2.55], [8.31, 6.35, 6.03], [10.1, 2.63, 9.39], [4.17, 6.86, 2.44], [0.99, 2.48, 1.01], [1.98, 9.23, 4.64], [7.29, 2.29, 2.08], [9.15, 5.09, 0.34], [1.73, 8.92, 7.8], [9.4, 10.23, 2.67], [0.57, 7.09, 2.49], [3.92, 7.09, 6.0], [7.43, 2.97, 5.77]], "Zn": [[3.32, 4.07, 6.64], [5.23, 0.92, 0.08], [7.21, 4.26, 8.54], [8.22, 10.88, 10.78], [4.75, 9.5, 7.95]]}}, "density": {"method": "The volume that VASP's r²SCAN+rVV10 gave after the learned potential's quench.", "known_error": "It was 4% from the measured density (root mean square) in 45 oxide glasses and dense films.", "g_per_cm3": 6.05}, "thermal_conductivity": {"method": "Calculated by the harmonic theory of Allen and Feldman, in r²SCAN+rVV10 without spin, by our plane-wave PAW DFT code. That relaxed the cell's atoms again at its volume, to 0.003 eV/Å, and found its force constants by perturbation theory, at 500 eV and Γ. They were interpolated to 4×4×4 wavevectors, with the long-ranged forces of the Born charges. A mode's diffusivity sums its couplings to the others by the heat flux, and we gave that sum's delta function a Gaussian's standard deviation of 1.1 meV, which is four spacings of the lower half of the modes. The modes have Bose–Einstein statistics, and the structure is frozen at every temperature. Anharmonicity, the long free paths of sound waves, any electrons' heat and a film's interfaces are left out.", "known_error": "It usually reads low, and it failed its check on films. For about 55 bulk oxide glasses at room temperature, it gave a median 0.8 of the measured value, and 0.65 to 1.1 for eight in ten. About a quarter of those were measured as diffusivities, which we multiplied by our own heat capacities. For 19 oxide and nitride films the median was 0.8 too, but that range was 0.5 to 1.6, and it predicted the changes between one laboratory's films no better than assuming none. In–Zn and In–Ga–Zn oxides read 0.45 to 0.75, and no oxide of Hf or Zr could be checked. Other temperatures are nearly unchecked, and the cold values can be much lower still, as Si₃N₄'s was at 100 K.", "at_300_k_w_per_m_k": 0.739, "along_x_y_and_z_at_300_k_w_per_m_k": [0.653, 0.796, 0.768], "by_temperature_w_per_m_k": {"100 K": 0.413, "150 K": 0.543, "200 K": 0.633, "250 K": 0.695, "300 K": 0.739, "400 K": 0.794, "500 K": 0.824, "600 K": 0.842}}, "dielectric_response": {"method": "Perturbation theory in r²SCAN+rVV10 by our DFT code, on a shifted 2×2×2 mesh, with the ions' part from the harmonic modes at Γ. One soft mode can dominate that part in a cell.", "known_error": "These weren't themselves checked against measurements. In 356 oxide cells both constants were a median 2% above those of a method in VASP, whose static constant erred by about 25% against measured oxides. That one was 1.6 to 1.8 times too high for five of nine films with much La or Zr, and only 0.4 to 0.6 of the four highest measured constants, those of Nb₂O₅, SrTa₂O₆, LaLuO₃ and a bismuth borate.", "electronic_dielectric_constant": 4.1, "static_dielectric_constant": 13.6, "mean_born_charges_e": {"Ge": 3.76, "O": -2.02, "Sn": 4.04, "Zn": 2.27}}, "run_times": ["r²SCAN+rVV10 relaxation, perturbation theory with a field and Allen–Feldman sums in our DFT code (100 atoms): 498 s on 16 vCPUs (AMD EPYC)."]}